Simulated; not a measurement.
{"formula": "PrNi", "space_group": "Cmcm", "property": "surface energy and work function", "of": {"face": "(0 0 1)", "termination": "PrNi, with PrNi at 2.16 Å beneath it as cut"}, "method": {"name": "r²SCAN on a slab", "program": "our DFT code", "known_error": "In our r²SCAN tests, work functions were 0.2 eV too low on average and up to 0.7 (37 faces of 16 crystals), and five elements' mean surface energies within 21% of measurement; compounds' are untested."}, "notes": ["The slab has no spin, so any moment that Ni would take up at the face is left out.", "The surface stress is rough: in our test on one face of a metal, it went from 0.8 to 1.9 N/m with the mesh and the thickness.", "The slab is bare and stoichiometric. A learned potential (PET-OMat) chose its cut and starting positions, from which r²SCAN relaxed it. A reconstruction may have been missed, and no other thickness was tried.", "The remaining notes are on the crystal's structure and ground state.", "Pr is calculated as trivalent, with its 4f electrons held in the core, so their moment and levels are left out. Its PAW file is pslibrary's, regenerated with an added f projector that was set by agreement with VASP."], "structure": {"cell": {"a": 3.856, "b": 10.713, "c": 4.311}, "sites": [["Pr", "4c", 0, 0.1369, 0.25], ["Ni", "4c", 0, 0.4322, 0.25]], "relaxed_in": "r²SCAN", "starting_structure": "a measured one from the Crystallography Open Database", "slab": {"atoms": 16, "thickness_A": 17.2, "surface_cell": {"a": 3.86, "b": 5.69, "gamma": 109.8}}}, "values": {"surface_energy_J_per_m2": 1.11, "work_function_eV": 3.08, "tensile_surface_stress_averaged_over_directions_N_per_m": 0.8, "outer_atoms_move_out_from_slab_middle_A": {"Pr": -0.03, "Ni": -0.3}}, "ground_state": {"method": "r²SCAN", "program": "our DFT code", "energy_above_hull_meV_per_atom": 0, "magnetic_order_without_4f_moments": "none"}, "notes_on_the_results": {"notes": ["The cut breaks 19.4 Pr–Ni (2.99 Å), 14.5 Pr–Pr (3.64 to 3.77 Å) and 4.8 Ni–Ni (2.60 Å) bonds per nm², for the two new faces together."]}, "run_times": {"this_property": ["The learned potential PET-OMat, first guess at the structure, which DFT may not use (4 atoms): 10 s on 4 vCPUs (AMD EPYC).", "The learned potential PET-OMat, screening and relaxations of candidate slabs, 3 runs (at most 112 atoms): from 30 s (1 face) to 1.9 min (12 faces) on 16 vCPUs (AMD EPYC), summing to 3.1 min.", "Our DFT code, r²SCAN relaxation in a fixed cell, 3 runs (cell with vacuum): from 16 s (12 atoms, 90 k-points, 4 steps) to 37 s (16 atoms, 63 k-points, 5 steps) on 16 vCPUs (Intel Xeon), summing to 90 s.", "Our DFT code, r²SCAN single point, 4 runs: from 11 s (4 atoms, 3,600 k-points) to 25 s (16 atoms, 130 k-points, cell with vacuum) on 16 vCPUs, summing to 74 s.", "Our DFT code, r²SCAN single point, 2 runs (4 atoms): 52 s (2,340 k-points) and 54 s (2,535 k-points) on 4 vCPUs (Intel Xeon).", "Together these used 1.7 vCPU-hours.", "These runs were for 3 cuts of its faces together."]}}